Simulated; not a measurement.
{"material": "amorphous SiO₂/largely crystalline HfO₂ with an oxide layer of 50% La and 50% Mo", "family": "dipole layers between amorphous silica and largely crystalline hafnia", "design": {"dopant": "La", "codopant": "Mo", "share": 50}, "added_cations_1e14_per_cm2": {"La": 3.63, "Mo": 3.63}, "method": "Learned potentials made this structure. NEP89 quenched the two films, and PET-MAD relaxed them, and then, with every mass set to 25 u, melted the middle of the stack at 5000 K, held it at 3200 K for 4.5 ps, cooled it to 1400 K in 9 ps and then to 100 K, and relaxed it. r²SCAN at 500 eV (PAW, Γ point, dipole correction) then relaxed it for up to 12 steps, towards 0.12 eV/Å. Atoms tagged 0 stayed where the potentials put them, and those tagged 2 moved as one body. The undoped stacks' and crystalline oxides' values were calculated beforehand in the DFT code, with the same PAW files. A threshold shift is the vacuum step of a blank, which is the same stack with a layer of HfO₂, less this stack's.", "check_against_measurements": "This method missed its check: for six elements, differences between mean shifts were 0.32 V off, where 0.25 was allowed and predicting no change gives 0.44. That supports a large change's direction, and not its size. The other quantities are unchecked. No measured shift was compared for Mo.", "limits": "There is no silicon channel, gate metal or fixed charge, and the layer was put at the interface by hand. The potentials have no explicit long-range electrostatics. PET-MAD's energies favour large dipoles more than r²SCAN's do, so it probably exaggerates differences between layers. The slab's free faces can set its gap. The melt's height is fixed by an assumed volume for each oxide, which the added thickness mostly repeats.", "note": "This is one small glass. Its step scatters from glass to glass by 0.6 to 1.2 V, depending on the layer, so only the mean of many is a prediction. A state's shares are as the DFT code divides it among the atoms, and another division would give other shares.", "zero_of_the_shifts": "The blank only adds HfO₂ to HfO₂, which should shift nothing, yet its vacuum step lies 0.26 ± 0.05 V from that of the stack with no layer, for an unknown cause. So the zero of these shifts is unsure by about that much, and those from the blank were mostly more negative than the measured ones.", "threshold_shift_of_all_cells_V": {"mean": -0.446, "standard_error": 0.066, "cells": 127, "mean_from_the_stack_with_no_layer": -0.179}, "r2SCAN": {"vacuum_step_hafnia_less_silica_eV": -1.043, "slab_gap_eV": 2.919, "highest_filled_state_shares": {"Si": 0.0, "O": 0.95, "Hf": 0.05, "Mo": 0.0, "La": 0.0}, "lowest_empty_state_shares": {"Si": 0.01, "O": 0.42, "Hf": 0.0, "Mo": 0.54, "La": 0.03}, "threshold_shift_V": -1.04, "largest_force_left_eV_per_angstrom": 0.097, "dopants": {"La": {"effective_coordination_number": 5.19, "oxygen_bond_angstrom": 2.378, "share_of_its_oxygens_on_Si": 0.4, "share_of_its_oxygens_on_Hf": 0.25}, "Mo": {"effective_coordination_number": 4.0, "oxygen_bond_angstrom": 1.788, "share_of_its_oxygens_on_Si": 0.24, "share_of_its_oxygens_on_Hf": 0.24}}, "Si_O_Si_bridges": 42, "oxygens_on_one_Si": 13, "O_O_bonds": 0}, "structure_from_the_learned_potentials": {"cell_angstrom": [10.5, 10.5, 30.0], "elements": "Si Si Si O O Si O Si O O O O O Si O Si O Si O O O Si O O Si O O O O O Si Si Si O Si Si O Si O O O O Si O Si O O O O O Si Si O O O Si Si O O O Si O O Si O O O O O O O O Hf O O O Hf O O O O O O O O O O O Hf Hf O O O O Hf O Hf Hf Hf Hf Hf O O O O Hf O Hf O Hf Hf O O O O Hf O O Hf O Hf Hf Hf O O Hf Hf O Hf Hf O O O O Hf O O O O O O O O O Mo La O O O Mo O Mo La O O O O O La O O O O O Mo O La O O O", "tags": "10000010011110101010001000001111110011000001101000111111111011110110100012221221221222211111122111212121121212221121112221122111221221211122122111111111111111111111111111", "positions_angstrom": [[4.618, 5.272, 11.594], [4.351, 6.326, 8.749], [2.448, 8.462, 7.9], [2.838, 4.144, 6.06], [7.627, 9.33, 5.202], [5.653, 1.527, 7.65], [5.027, 0.839, 9.004], [7.677, 0.293, 5.897], [6.146, 0.677, 6.33], [8.823, 5.451, 12.192], [6.652, 1.201, 17.884], [4.215, 6.236, 10.366], [0.914, 6.712, 14.018], [7.079, 5.138, 6.002], [3.055, 6.5, 15.02], [1.261, 4.443, 6.31], [1.384, 3.555, 10.419], [0.442, 7.311, 6.251], [4.142, 9.479, 10.843], [1.574, 8.473, 6.517], [0.241, 3.421, 5.509], [9.214, 2.897, 5.825], [3.97, 5.032, 17.289], [8.537, 1.519, 5.166], [8.112, 7.9, 5.832], [5.745, 7.101, 8.591], [7.882, 7.853, 7.453], [10.353, 6.924, 7.702], [9.652, 4.808, 9.802], [9.231, 8.729, 14.344], [0.431, 7.277, 9.235], [2.521, 6.483, 13.368], [5.606, 2.353, 17.494], [1.417, 6.076, 9.738], [7.291, 6.694, 8.442], [4.309, 4.074, 6.739], [9.538, 8.02, 17.086], [7.788, 0.196, 17.336], [3.362, 9.729, 8.248], [4.557, 2.524, 7.051], [8.149, 4.062, 5.441], [8.451, 0.153, 7.314], [8.473, 1.536, 8.183], [9.865, 7.382, 10.439], [3.78, 0.005, 9.622], [7.405, 5.312, 7.594], [1.364, 8.566, 9.12], [3.285, 7.091, 7.814], [7.002, 2.208, 8.253], [9.685, 7.836, 5.398], [3.596, 9.219, 12.395], [8.999, 6.007, 10.718], [7.644, 6.443, 9.978], [3.875, 3.844, 11.327], [4.125, 5.902, 12.973], [9.164, 1.166, 11.269], [1.806, 0.98, 11.731], [9.027, 1.275, 9.667], [0.217, 0.826, 11.573], [4.376, 4.826, 8.173], [2.333, 3.736, 11.714], [9.168, 1.076, 17.426], [2.016, 2.398, 12.55], [0.718, 4.641, 9.454], [0.984, 4.418, 7.93], [2.6, 0.945, 10.29], [2.477, 10.391, 12.705], [9.368, 2.627, 7.423], [2.697, 7.869, 12.53], [7.318, 6.586, 5.268], [1.026, 5.926, 5.672], [5.529, 4.662, 5.813], [1.344, 9.852, 20.715], [3.862, 6.365, 23.012], [6.35, 1.119, 24.771], [3.863, 9.865, 23.013], [6.704, 2.877, 20.725], [6.392, 6.366, 22.814], [1.145, 6.361, 22.835], [5.258, 4.592, 21.106], [6.349, 4.617, 24.768], [3.55, 1.112, 24.831], [5.266, 1.226, 21.092], [8.79, 8.113, 24.834], [1.104, 4.612, 24.791], [6.35, 8.122, 24.764], [9.119, 2.858, 23.019], [6.119, 3.399, 16.439], [6.649, 9.804, 20.645], [3.99, 8.113, 19.518], [5.29, 8.079, 21.165], [0.036, 4.562, 21.162], [7.822, 8.106, 20.657], [6.392, 9.872, 22.81], [2.401, 6.362, 24.414], [0.038, 1.132, 21.185], [1.388, 6.404, 20.735], [9.312, 4.586, 19.514], [10.237, 1.11, 23.314], [9.336, 1.156, 19.508], [7.642, 9.864, 24.399], [2.94, 2.909, 19.301], [1.146, 9.864, 22.833], [0.192, 2.776, 19.153], [2.528, 4.662, 21.014], [2.401, 2.861, 24.414], [7.942, 9.749, 18.723], [10.234, 4.61, 23.317], [10.449, 9.824, 19.264], [7.642, 6.363, 24.401], [2.401, 9.863, 24.415], [9.119, 9.861, 23.017], [2.548, 8.199, 20.944], [2.708, 9.94, 18.969], [6.394, 2.862, 22.811], [1.472, 2.87, 20.742], [7.795, 4.678, 20.983], [7.788, 0.968, 20.853], [7.642, 2.86, 24.4], [3.55, 8.113, 24.83], [4.981, 4.615, 23.295], [3.93, 4.705, 19.522], [6.684, 6.36, 20.638], [1.146, 2.857, 22.832], [3.865, 2.864, 23.015], [9.343, 8.043, 19.23], [3.945, 1.092, 19.52], [0.034, 6.343, 19.236], [4.98, 8.116, 23.293], [4.982, 1.115, 23.294], [9.353, 6.08, 15.354], [1.105, 8.114, 24.791], [8.788, 4.61, 24.832], [0.001, 8.09, 21.127], [10.235, 8.113, 23.316], [5.181, 9.828, 19.298], [2.525, 1.051, 20.961], [8.019, 6.176, 18.906], [1.106, 1.114, 24.791], [8.792, 1.109, 24.833], [5.301, 6.43, 19.168], [9.12, 6.362, 23.022], [3.548, 4.614, 24.829], [1.248, 1.417, 16.913], [7.299, 3.603, 12.606], [10.306, 4.601, 13.893], [9.711, 2.492, 15.147], [1.239, 8.685, 15.739], [2.785, 6.403, 19.229], [0.062, 2.764, 16.652], [8.176, 0.168, 11.994], [10.212, 7.779, 15.4], [7.013, 9.965, 13.752], [8.173, 2.882, 19.369], [4.808, 9.342, 13.439], [7.676, 4.185, 14.186], [7.336, 10.088, 15.948], [6.345, 2.227, 12.937], [7.528, 5.202, 16.617], [4.22, 1.467, 17.378], [8.801, 2.72, 11.899], [5.765, 6.657, 15.793], [5.43, 3.066, 19.022], [1.861, 5.04, 12.596], [4.146, 6.532, 16.412], [9.397, 4.094, 17.441], [2.693, 10.255, 16.569], [3.854, 8.077, 17.303], [6.19, 4.782, 11.699], [1.145, 3.974, 16.014]]}, "structure_after_r2SCAN": {"cell_angstrom": [10.5, 10.5, 30.0], "elements": "Si Si Si O O Si O Si O O O O O Si O Si O Si O O O Si O O Si O O O O O Si Si Si O Si Si O Si O O O O Si O Si O O O O O Si Si O O O Si Si O O O Si O O Si O O O O O O O O Hf O O O Hf O O O O O O O O O O O Hf Hf O O O O Hf O Hf Hf Hf Hf Hf O O O O Hf O Hf O Hf Hf O O O O Hf O O Hf O Hf Hf Hf O O Hf Hf O Hf Hf O O O O Hf O O O O O O O O O Mo La O O O Mo O Mo La O O O O O La O O O O O Mo O La O O O", "tags": "10000010011110101010001000001111110011000001101000111111111011110110100012221221221222211111122111212121121212221121112221122111221221211122122111111111111111111111111111", "positions_angstrom": [[4.7, 5.139, 11.503], [4.351, 6.326, 8.749], [2.448, 8.462, 7.9], [2.838, 4.144, 6.06], [7.627, 9.33, 5.202], [5.653, 1.527, 7.65], [5.064, 0.808, 8.997], [7.677, 0.293, 5.897], [6.146, 0.677, 6.33], [8.845, 5.433, 12.176], [6.897, 1.009, 17.659], [4.231, 6.176, 10.354], [1.023, 6.556, 13.87], [7.079, 5.138, 6.002], [3.134, 6.323, 14.918], [1.261, 4.443, 6.31], [1.414, 3.475, 10.357], [0.442, 7.311, 6.251], [4.204, 9.406, 10.809], [1.574, 8.473, 6.517], [0.241, 3.421, 5.509], [9.214, 2.897, 5.825], [4.205, 4.799, 17.078], [8.537, 1.519, 5.166], [8.112, 7.9, 5.832], [5.745, 7.101, 8.591], [7.882, 7.853, 7.453], [10.353, 6.924, 7.702], [9.668, 4.781, 9.802], [9.382, 8.515, 14.132], [0.444, 7.255, 9.239], [2.633, 6.323, 13.266], [5.836, 2.147, 17.266], [1.422, 6.048, 9.747], [7.291, 6.694, 8.442], [4.309, 4.074, 6.739], [9.72, 7.855, 16.894], [8.015, -0.022, 17.126], [3.362, 9.729, 8.248], [4.557, 2.524, 7.051], [8.149, 4.062, 5.441], [8.451, 0.153, 7.314], [8.473, 1.536, 8.183], [9.887, 7.36, 10.445], [3.831, -0.038, 9.618], [7.405, 5.312, 7.594], [1.376, 8.545, 9.126], [3.285, 7.091, 7.814], [7.002, 2.208, 8.253], [9.685, 7.836, 5.398], [3.651, 9.103, 12.349], [9.016, 5.987, 10.707], [7.668, 6.453, 9.968], [3.955, 3.716, 11.19], [4.232, 5.73, 12.908], [9.212, 1.095, 11.245], [1.848, 0.862, 11.713], [9.051, 1.248, 9.646], [0.262, 0.725, 11.532], [4.376, 4.826, 8.173], [2.422, 3.601, 11.613], [9.4, 0.847, 17.199], [2.089, 2.291, 12.493], [0.734, 4.61, 9.459], [0.984, 4.418, 7.93], [2.653, 0.88, 10.286], [2.507, 10.25, 12.669], [9.368, 2.627, 7.423], [2.812, 7.724, 12.445], [7.318, 6.586, 5.268], [1.026, 5.926, 5.672], [5.529, 4.662, 5.813], [1.602, 9.653, 20.474], [4.15, 6.164, 22.779], [6.637, 0.917, 24.538], [4.15, 9.663, 22.781], [6.956, 2.673, 20.497], [6.679, 6.164, 22.581], [1.432, 6.16, 22.602], [5.525, 4.4, 20.866], [6.636, 4.415, 24.536], [3.837, 0.91, 24.599], [5.528, 1.029, 20.855], [9.077, 7.912, 24.602], [1.391, 4.41, 24.558], [6.637, 7.92, 24.531], [9.406, 2.657, 22.787], [6.333, 3.202, 16.214], [6.904, 9.603, 20.415], [4.236, 7.92, 19.287], [5.551, 7.864, 20.926], [0.305, 4.352, 20.923], [8.078, 7.904, 20.447], [6.679, 9.671, 22.577], [2.688, 6.161, 24.182], [0.302, 0.942, 20.944], [1.643, 6.203, 20.496], [9.554, 4.388, 19.293], [10.524, 0.908, 23.082], [9.581, 0.958, 19.283], [7.93, 9.662, 24.166], [3.192, 2.704, 19.078], [1.433, 9.662, 22.601], [0.437, 2.576, 18.902], [2.793, 4.467, 20.782], [2.688, 2.659, 24.181], [8.162, 9.548, 18.516], [10.521, 4.408, 23.084], [10.683, 9.623, 19.046], [7.929, 6.161, 24.168], [2.688, 9.661, 24.182], [9.406, 9.66, 22.785], [2.809, 8.002, 20.715], [2.944, 9.743, 18.739], [6.681, 2.66, 22.579], [1.728, 2.671, 20.502], [8.059, 4.481, 20.762], [8.05, 0.757, 20.637], [7.929, 2.658, 24.168], [3.837, 7.911, 24.598], [5.268, 4.413, 23.062], [4.182, 4.5, 19.29], [6.933, 6.157, 20.405], [1.434, 2.655, 22.6], [4.152, 2.662, 22.783], [9.583, 7.847, 19.022], [4.191, 0.876, 19.292], [0.276, 6.144, 19.006], [5.267, 7.915, 23.06], [5.269, 0.913, 23.062], [9.509, 5.899, 15.217], [1.393, 7.912, 24.559], [9.075, 4.408, 24.6], [0.271, 7.89, 20.898], [10.522, 7.911, 23.084], [5.427, 9.626, 19.078], [2.788, 0.848, 20.739], [8.256, 5.979, 18.702], [1.393, 0.913, 24.559], [9.079, 0.908, 24.6], [5.557, 6.23, 18.907], [9.407, 6.16, 22.79], [3.836, 4.412, 24.597], [1.474, 1.263, 16.646], [7.363, 3.517, 12.511], [10.409, 4.412, 13.732], [9.912, 2.304, 14.928], [1.395, 8.535, 15.519], [3.03, 6.206, 18.994], [0.261, 2.588, 16.434], [8.214, 0.08, 11.928], [10.381, 7.598, 15.206], [7.162, 9.543, 13.597], [8.422, 2.673, 19.164], [4.84, 9.226, 13.418], [7.775, 4.041, 14.101], [7.537, 9.823, 15.766], [6.345, 2.189, 12.759], [7.671, 5.057, 16.468], [4.458, 1.258, 17.151], [8.905, 2.645, 11.867], [5.898, 6.456, 15.508], [5.683, 2.87, 18.788], [1.973, 4.906, 12.488], [4.32, 6.327, 16.232], [9.56, 3.879, 17.225], [2.91, 10.078, 16.288], [4.078, 7.898, 17.093], [6.277, 4.711, 11.567], [1.292, 3.845, 15.795]]}, "run_times": ["melt and quench of 2 cells with the learned potential PET-MAD, 64 runs (170 atoms): 2,538 to 6,444 s each on 4 vCPUs (AMD EPYC, Intel Xeon).", "r²SCAN relaxation, 128 runs (170 atoms): 143 to 1,009 s each on 16 vCPUs (AMD EPYC, Intel Xeon).", "HSE06 single point, 4 runs (170 atoms): 505 to 1,265 s each on 16 vCPUs (AMD EPYC, Intel Xeon)."]}